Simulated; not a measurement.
{"material": "P-62m TaN(11-20) on Im-3m Nb(110)", "family": "joints between two conductors", "design": {"substrate": "Nb", "film": "TaN", "fit": 1}, "method": "One abrupt interface between two stoichiometric slabs in vacuum, at 0 K, with the film strained to the substrate. Indices are on the axes of each space group's standard setting. Each crystal was relaxed beforehand in r²SCAN+rVV10 in VASP. The learned potential PET-MAD ranked its faces and endings, and with D3 chose the arrangement, and but for magnetic metals and some other magnets set the film's thinning and inner displacements and each slab's far face, which DFT holds as they are. r²SCAN+rVV10 in our DFT code (PAW, 480 eV, dipole correction) relaxed up to 6 Å on each side of the interface, and the same atoms of each slab alone, for up to three pairs of endings. The values are those of the pair with the highest work of separation less the cost of its two cuts, which is the potential's less what the bare slabs gain in DFT. That pair's bare film is then compared, by its shape, with a table, made once beforehand, of the substrates that this library's calculations relaxed for the same cut of its face. Here the most like of them lies clearly above the lowest in a cell that tiles this one, of those with no more paired anions. So the film is also started from that lowest slab, strained to fit, and relaxed and run in the same way as the search's. It ends 0.56 J/m² lower, so the work of separation, the film's bare levels and the contact potential are that film's.", "check_against_measurements": {"summary": "The works were compared with published values for 30 pairs. The 6 pairs of solid elements, whose values rest on estimated surface energies, were 0.27 J/m² off (root mean square), but the 24 of a metal on a carbide, nitride or boride, mostly measured as liquid drops and then raised by 28% (the median by which the solid metals' calculated surface energies exceed their liquids' measured surface tensions), were 1.3 J/m² too high on average, and their differences hardly beat predicting none (1.15 against 1.26 J/m²). The work functions of 41 faces, nearly all of elements, were 0.31 eV off, and 0.11 eV too low on average. Works between other compounds, and the distance, are unchecked. About a fifth of the library was added after this comparison: most of its magnets, ordered alloys and semimetals, every crystal of over 24 atoms, and those with Pr, Nd or a noble gas.", "properties": {"work of separation": {"bar": "missed, with an error in a change of 1.18 J/m², against a bar of 0.45 and 1.44 for predicting no change", "least_change_taken_as_resolved": "1.45 J/m²"}, "contact potential": {"bar": "missed, with an error in a change of 0.41 eV, against a bar of 0.30 and 0.82 for predicting no change", "least_change_taken_as_resolved": "0.45 eV"}}}, "warnings": ["Nothing tests how far the two crystals would react in time, or whether this interface could be grown. Other faces, endings or oxygen contents can give very different values."], "caution": "Some of these results are doubtful; see the notes after them.", "substrate": {"formula": "Nb", "space_group": "Im-3m", "lattice_lengths_A": [3.294, 3.294, 3.294], "face": "(110)", "cells_in_the_ending": 1, "outer_planes_before_relaxing": "Nb, Nb at 2.3 Å", "bare_work_function_eV": 4.71}, "film": {"formula": "TaN", "space_group": "P-62m", "lattice_lengths_A": [5.193, 5.193, 2.905], "face": "(11-20)", "cells_in_the_ending": 1, "outer_planes_before_relaxing": "N₂, N at 0.5 Å, Ta₃ at 1.0 Å, N₂ at 2.6 Å", "on_the_relaxed_bare_face": "each element's outermost atom lies at a depth of 0.0 Å for N and 0.6 Å for Ta", "note": "The lattice lengths are the unstrained crystal's, and the bare levels the strained film's.", "bare_work_function_eV": 5.07}, "fit": "3 cells of TaN(11-20) on 10 of Nb(110), with [0001] along [1-1-5], in 76.7 Å² and 140 atoms; the film is strained by +0.9% and −2.9% in the plane and +0.8% along its normal", "values": {"work_of_separation_J_per_m2": null, "shortest_distance_across_A": 2.06, "contact_potential_eV": 0.35}, "standard_errors": {}, "definitions": {"work_of_separation_J_per_m2": "The energy to part the interface into two relaxed slabs, with the film still strained.", "shortest_distance_across_A": "The shortest distance between an atom of the substrate and one of the film.", "contact_potential_eV": "The film's work function less the substrate's, on the bare faces that join."}, "search": ["TaN ends, before relaxing and in one cell of its face, in N₂, N at 0.5 Å, Ta₃ at 1.0 Å, N₂ at 2.6 Å"], "other_endings": [], "bonding": "shortest distance across 2.06 Å (N–Nb, the film's atom first); contacts within 1.17 times their covalent radii and 0.7 Å of both atoms' shortest: N–Nb 23.5 per nm² at 2.06–2.44 Å, Ta–Nb 2.6 per nm² at 2.98 Å", "structure": {"cell_A": [[-6.657, -5.379, 0.0], [7.608, -5.379, 0.0], [0.0, 0.0, 35.84]], "symbols": "Nb Nb Nb Nb Nb Nb Nb Nb Nb Nb Nb Nb Nb Nb Nb Nb Nb Nb Nb Nb Nb Nb Nb Nb Nb Nb Nb Nb Nb Nb Nb Nb Nb Nb Nb Nb Nb Nb Nb Nb Nb Nb Nb Nb Nb Nb Nb Nb Nb Nb Ta Ta Ta N N N Ta Ta Ta N N N Ta Ta Ta N N N Ta Ta Ta N N N Ta Ta Ta N N N Ta Ta Ta N N N Ta Ta Ta N N N Ta Ta Ta N N N Ta Ta Ta N N N Ta Ta Ta N N N Ta Ta Ta N N N Ta Ta Ta N N N Ta Ta Ta N N N Ta Ta Ta N N N Ta Ta Ta N N N", "substrate_atoms": 50, "positions_from_the_learned_potential_A": [[-3.81, -5.38, 6.66], [-2.86, -4.04, 8.88], [-3.8, -5.38, 11.23], [-2.86, -4.04, 13.54], [-3.85, -5.26, 15.85], [-0.0, -8.07, 6.66], [0.95, -6.73, 8.88], [-0.0, -8.07, 11.23], [1.01, -6.71, 13.53], [0.14, -7.95, 15.94], [-0.95, -5.38, 6.66], [-0.0, -4.04, 8.88], [-0.95, -5.38, 11.23], [-0.02, -4.12, 13.51], [-1.07, -5.48, 15.94], [-1.9, -2.69, 6.66], [-0.95, -1.35, 8.88], [-1.9, -2.69, 11.23], [-0.95, -1.34, 13.58], [-1.92, -2.6, 15.98], [2.85, -8.07, 6.66], [3.8, -6.73, 8.88], [2.85, -8.07, 11.23], [3.87, -6.67, 13.59], [2.91, -8.18, 15.84], [1.9, -5.38, 6.66], [2.85, -4.04, 8.88], [1.9, -5.38, 11.23], [2.86, -4.03, 13.57], [2.15, -5.59, 15.97], [0.95, -2.69, 6.66], [1.9, -1.35, 8.88], [0.95, -2.69, 11.23], [1.85, -1.38, 13.59], [0.82, -3.07, 15.88], [-0.0, -0.0, 6.66], [1.9, -9.42, 8.88], [0.0, 0.0, 11.23], [1.92, -9.4, 13.54], [0.04, -0.08, 15.98], [4.75, -5.38, 6.66], [5.7, -4.04, 8.88], [4.75, -5.38, 11.23], [-0.92, -9.32, 13.51], [4.91, -4.97, 15.88], [3.8, -2.69, 6.66], [-1.9, -6.73, 8.88], [3.8, -2.69, 11.23], [-1.95, -6.72, 13.53], [-3.08, -7.84, 15.97], [0.65, -5.82, 29.18], [-2.23, -4.35, 28.87], [3.51, -7.29, 28.87], [-4.27, -4.03, 28.87], [-2.52, -6.33, 27.97], [1.59, -7.1, 27.96], [-4.27, -4.02, 26.53], [2.65, -6.11, 26.36], [-1.37, -5.52, 26.36], [0.64, -5.82, 25.8], [2.32, -8.04, 25.41], [-3.26, -5.39, 25.41], [0.64, -5.82, 23.8], [-2.26, -4.33, 23.78], [3.54, -7.31, 23.78], [-4.27, -4.03, 23.22], [-2.62, -6.23, 22.75], [1.69, -7.2, 22.75], [-4.27, -4.03, 21.18], [2.64, -6.12, 21.16], [-1.36, -5.53, 21.15], [0.64, -5.82, 20.55], [2.29, -8.02, 20.14], [-3.22, -5.42, 20.14], [0.62, -5.82, 18.49], [-2.24, -4.32, 18.57], [3.53, -7.33, 18.58], [-4.27, -4.03, 17.82], [-2.6, -6.18, 17.45], [1.67, -7.25, 17.44], [2.86, -4.03, 29.18], [-0.01, -2.56, 28.87], [5.73, -5.49, 28.87], [-2.05, -2.23, 28.87], [-0.3, -4.54, 27.97], [3.81, -5.31, 27.96], [-2.05, -2.23, 26.53], [4.87, -4.32, 26.36], [0.85, -3.73, 26.36], [2.86, -4.03, 25.8], [4.54, -6.25, 25.41], [-1.04, -3.6, 25.41], [2.86, -4.03, 23.8], [-0.04, -2.54, 23.78], [5.76, -5.52, 23.78], [-2.05, -2.24, 23.22], [-0.4, -4.44, 22.75], [3.91, -5.41, 22.75], [-2.05, -2.24, 21.19], [4.86, -4.32, 21.17], [0.86, -3.74, 21.17], [2.86, -4.03, 20.57], [4.5, -6.22, 20.18], [-1.0, -3.64, 20.16], [2.87, -4.03, 18.52], [-0.02, -2.51, 18.61], [5.75, -5.55, 18.61], [-2.05, -2.25, 18.03], [-0.38, -4.27, 17.51], [3.86, -5.51, 17.58], [-1.57, -7.61, 29.18], [-4.45, -6.14, 28.87], [1.29, -9.08, 28.87], [0.17, -0.44, 28.87], [1.91, -2.75, 27.97], [-0.63, -8.89, 27.96], [0.17, -0.44, 26.53], [0.43, -7.91, 26.36], [-3.58, -7.32, 26.36], [-1.58, -7.61, 25.8], [0.1, -9.84, 25.41], [1.18, -1.8, 25.41], [-1.58, -7.61, 23.8], [-4.48, -6.12, 23.78], [1.33, -9.1, 23.78], [0.17, -0.44, 23.22], [1.82, -2.64, 22.75], [-0.53, -9.0, 22.75], [0.17, -0.44, 21.19], [0.43, -7.91, 21.15], [-3.57, -7.32, 21.16], [-1.57, -7.61, 20.55], [0.07, -9.8, 20.17], [1.23, -1.84, 20.18], [-1.55, -7.62, 18.49], [-4.46, -6.11, 18.58], [1.32, -9.12, 18.57], [0.17, -0.43, 18.03], [1.87, -2.55, 17.58], [-0.54, -9.16, 17.51]], "relaxed_positions_A": [[-3.81, -5.38, 6.66], [-2.86, -4.04, 8.88], [-3.8, -5.38, 11.23], [-2.85, -4.07, 13.51], [-3.83, -5.27, 15.8], [-0.0, -8.07, 6.66], [0.95, -6.73, 8.88], [0.0, -8.07, 11.23], [0.97, -6.71, 13.49], [0.13, -7.95, 15.94], [-0.95, -5.38, 6.66], [-0.0, -4.04, 8.88], [-0.95, -5.38, 11.23], [-0.02, -4.09, 13.49], [-1.07, -5.49, 15.94], [-1.9, -2.69, 6.66], [-0.95, -1.35, 8.88], [-1.9, -2.69, 11.23], [-0.95, -1.34, 13.54], [-1.92, -2.53, 15.96], [2.85, -8.07, 6.66], [3.8, -6.73, 8.88], [2.85, -8.07, 11.23], [3.85, -6.7, 13.54], [2.89, -8.17, 15.8], [1.9, -5.38, 6.66], [2.85, -4.04, 8.88], [1.9, -5.38, 11.23], [2.86, -4.03, 13.52], [2.13, -5.57, 15.94], [0.95, -2.69, 6.66], [1.9, -1.35, 8.88], [0.95, -2.69, 11.23], [1.86, -1.37, 13.54], [0.85, -3.05, 15.86], [-0.0, -0.0, 6.66], [1.9, -9.42, 8.88], [0.0, 0.0, 11.23], [1.91, -9.38, 13.51], [0.03, -0.15, 15.96], [4.75, -5.38, 6.66], [5.7, -4.04, 8.88], [4.75, -5.38, 11.23], [-0.92, -9.35, 13.49], [4.86, -5.01, 15.86], [3.8, -2.69, 6.66], [-1.9, -6.73, 8.88], [3.8, -2.69, 11.23], [-1.92, -6.74, 13.5], [-3.07, -7.87, 15.94], [0.64, -5.82, 29.18], [-2.23, -4.35, 28.87], [3.51, -7.29, 28.87], [-4.27, -4.03, 28.86], [-2.52, -6.34, 27.97], [1.59, -7.1, 27.96], [-4.27, -4.03, 26.53], [2.65, -6.12, 26.36], [-1.37, -5.53, 26.36], [0.64, -5.82, 25.8], [2.32, -8.05, 25.41], [-3.26, -5.39, 25.41], [0.64, -5.82, 23.8], [-2.26, -4.33, 23.78], [3.54, -7.31, 23.78], [-4.27, -4.03, 23.22], [-2.62, -6.23, 22.75], [1.69, -7.21, 22.75], [-4.27, -4.03, 21.17], [2.64, -6.12, 21.17], [-1.37, -5.53, 21.16], [0.64, -5.83, 20.58], [2.28, -8.0, 20.14], [-3.22, -5.44, 20.14], [0.64, -5.82, 18.51], [-2.24, -4.34, 18.55], [3.53, -7.33, 18.56], [-4.27, -4.03, 17.85], [-2.62, -6.19, 17.44], [1.68, -7.25, 17.44], [2.86, -4.03, 29.18], [-0.01, -2.56, 28.87], [5.73, -5.5, 28.87], [-2.05, -2.24, 28.86], [-0.31, -4.54, 27.97], [3.8, -5.31, 27.96], [-2.05, -2.23, 26.53], [4.87, -4.32, 26.36], [0.85, -3.73, 26.36], [2.86, -4.03, 25.8], [4.54, -6.25, 25.41], [-1.04, -3.6, 25.41], [2.86, -4.03, 23.8], [-0.04, -2.54, 23.78], [5.76, -5.52, 23.78], [-2.05, -2.24, 23.22], [-0.4, -4.44, 22.75], [3.9, -5.41, 22.75], [-2.05, -2.24, 21.18], [4.87, -4.32, 21.17], [0.86, -3.74, 21.17], [2.86, -4.03, 20.61], [4.49, -6.21, 20.18], [-1.0, -3.65, 20.16], [2.86, -4.03, 18.56], [-0.02, -2.51, 18.6], [5.74, -5.55, 18.6], [-2.06, -2.26, 18.03], [-0.38, -4.29, 17.52], [3.86, -5.49, 17.6], [-1.57, -7.62, 29.18], [-4.45, -6.15, 28.87], [1.29, -9.08, 28.87], [0.17, -0.44, 28.86], [1.91, -2.75, 27.97], [-0.63, -8.9, 27.96], [0.16, -0.44, 26.53], [0.43, -7.91, 26.36], [-3.59, -7.32, 26.36], [-1.58, -7.61, 25.8], [0.1, -9.84, 25.41], [1.18, -1.81, 25.41], [-1.58, -7.62, 23.8], [-4.48, -6.13, 23.78], [1.32, -9.11, 23.78], [0.17, -0.44, 23.22], [1.82, -2.65, 22.75], [-0.53, -9.0, 22.75], [0.17, -0.44, 21.18], [0.43, -7.91, 21.16], [-3.58, -7.32, 21.17], [-1.57, -7.61, 20.58], [0.06, -9.79, 20.16], [1.23, -1.85, 20.18], [-1.57, -7.62, 18.51], [-4.46, -6.11, 18.56], [1.3, -9.1, 18.55], [0.17, -0.42, 18.03], [1.86, -2.57, 17.59], [-0.56, -9.15, 17.52]], "largest_force_eV_per_A": 0.051}, "notes_on_the_results": {"warnings": ["Alone, the slab of TaN has rearranged, moving an atom of Ta by 1.4 Å. Its bare levels are that slab's, and the work is measured against it.", "The joined cell is the search's own, and wasn't started again from the lower bare film, so it may not be the lowest. A lower one would have a higher work, and could have another line-up and dipole.", "The comparison with measurements had each search's own bare slabs and joined cell, so it doesn't test a work that is found this way."], "why_null": "Values of work_of_separation_J_per_m2 that aren't known to be sound are left out."}, "run_times": ["structure search with the learned potential PET-MAD and D3 (140 atoms): 167 s on 16 vCPUs (AMD EPYC).", "r²SCAN+rVV10 relaxation of a slab in our DFT code, 3 runs (50 to 140 atoms): 40 to 282 s each on 16 vCPUs (Intel Xeon).", "r²SCAN+rVV10 single point of a slab in our DFT code, 3 runs (50 to 140 atoms): 16 to 530 s each on 16 vCPUs (AMD EPYC, Intel Xeon).", "r²SCAN+rVV10 relaxation of the film that starts from the table's slab in our DFT code (90 atoms): 80 s on 16 vCPUs (Intel Xeon).", "r²SCAN+rVV10 single point of the film that starts from the table's slab in our DFT code (90 atoms): 103 s on 16 vCPUs (Intel Xeon)."]}